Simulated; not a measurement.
{"formula": "Ca2MnF6", "space_group": "P4_2/mnm", "property": "magnetic ordering temperature, exchange couplings and magnons", "method": {"name": "r²SCAN+U (U = 1.7 eV on Mn) fit to collinear orders' energies, with a classical Monte Carlo", "program": "The DFT code and UppASD 6.0.2", "known_error": "On oxides and fluorides with a U it was mostly too low, and came within a quarter of the measured ordering temperature for 7 of 9 in our first test but only 1 of 11 in a second, where it gave 0.1 to 2 times the measured one, and it was far too high for a ferromagnetic iodide."}, "notes": ["These values belong to the calculated collinear order, which may well not be the real one, and another order would have others.", "The couplings are from the energies of collinear orders, with the relaxed crystal held. 10 runs were made, in cells of up to 36 atoms. The k-meshes have 24 to 75 points.", "The model leaves out anisotropy, which can hold a collinear order against a small gain.", "The Curie–Weiss temperature is much rougher than an ordering temperature, and can have the wrong sign where couplings compete.", "A coupling's neighbours are the number of such pairs that an atom of its first site has, on average.", "With the same couplings, quantum spins S would have mean-field and Curie–Weiss temperatures (S + 1)/S times as large as these classical ones.", "With a U the couplings and magnons may still be too strong. Classical spins order too low, which can hide that in the temperature.", "The remaining notes are on the crystal's structure and ground state.", "In our tests on five chlorides and bromides, the gap in r²SCAN with a U was up to 1.5 eV too narrow. We have tested no fluoride, whose gap may be several eV too narrow.", "r²SCAN+U can choose the wrong magnetic order, or give one to a crystal that really has none."], "caution": "The crystal's structure or ground state is in some doubt; see the notes after the results.", "structure": {"cell": {"a": 5.075, "c": 10.419}, "sites": [["Ca", "4e", 0, 0, 0.3339], ["Mn", "2a", 0, 0, 0], ["F", "4f", 0.2961, 0.2961, 0], ["F", "8j", 0.3113, 0.3113, 0.3405]], "relaxed_in": "r²SCAN+U (U = 1.7 eV on Mn)", "starting_structure": "a calculated one from the Alexandria database"}, "values": {"curie_temperature_K": null, "mean_field_temperature_K": null, "curie_weiss_temperature_K": 0.25, "model_keeps_the_order": false, "magnon_bandwidth_meV": null, "mean_spins_with_what_they_induce_μB": {"Mn": 5.0}, "chief_couplings": [{"pair": "Mn–Mn", "distance_Å": 5.07, "neighbours": 4, "J_meV": 0.0}, {"pair": "Mn–Mn", "distance_Å": 6.33, "neighbours": 8, "J_meV": 0.02}, {"pair": "Mn–Mn", "distance_Å": 7.18, "neighbours": 2, "J_meV": -0.04}]}, "ground_state": {"method": "r²SCAN+U", "program": "dft", "energy_above_hull_meV_per_atom": 60, "magnetic_order": "ferromagnetic", "kind_of_order_is_decided_in_this_method": false}, "notes_on_the_results": {"notes": ["They are fitted to E = −Σ J e·e over pairs of unit vectors, so a positive J favours parallel spins. There are 3 couplings, out to 7.2 Å, which take in those of longer bonds. The fit misses the energies by 0.00 meV per spin, where those energies span 0.12 meV per spin.", "All of one atom's couplings add up to: Mn +0.06 meV.", "Cooled in UppASD, the model ends in a spiral with a period of about 14 Å, 0.02 meV per spin below this order. That gain is 35.5% of the cooled state's energy. In that state the Mn–Mn pairs at 6.33 Å that are parallel in this order have a mean cosine of +0.44, and the Mn–Mn pairs at 7.18 Å that are parallel in this order have a mean cosine of −0.62.", "In a classical Monte Carlo (UppASD) the cooled state orders at 0.14 K, against 0.39 K in mean field. Since that state isn't the collinear order that was calculated, neither of its temperatures is given as a value.", "The remaining notes are on the crystal's structure and ground state.", "The magnetic order is undecided, since the lowest states are too close to rank with confidence.", "The gap depends on the order: in r²SCAN+U and on the same k-points, another state, with opposed spins and no net moment, has a gap that is 0.24 eV wider."]}, "run_times": {"this_property": ["r²SCAN+U single point, 2 runs (18 atoms, 75 k-points, spin-polarised): 24 to 33 s each on 4 vCPUs (AMD EPYC).", "r²SCAN+U single point, 8 runs (36 atoms, spin-polarised): from 12 s (24 k-points) to 23 s (36 k-points) on 16 vCPUs (AMD EPYC), summing to 2.3 min.", "UppASD, classical Heisenberg Monte Carlo temperature scan with the model's ground state (2 spins and 14 couplings per cell, supercells of some thousands of spins): 36 s on 16 vCPUs (AMD EPYC).", "Together these used 50 vCPU-minutes."]}}